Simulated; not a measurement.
{"formula": "HfTi4Cu", "space_group": "P4/mmm", "property": "electric field gradients and quadrupole couplings", "method": {"name": "r²SCAN", "program": "dft", "known_error": "In our tests on 74 crystals, 83 quadrupole couplings of various elements lay typically 10% from the measured ones, and within 25% four times in five, though small ones can be far off."}, "notes": ["The gradients are for atoms at rest. Vzz is the tensor's principal value of largest size. A coupling is the size of eQVzz/h, for the isotope's tabulated quadrupole moment Q (Stone, IAEA, INDC(NDS)-0833, 2021). A site's number counts its element's sites in the structure's order.", "Spin–orbit coupling is left out, which can move the gradients at and beside Hf. In our tests it moved some heavy elements' by next to nothing, and Bi's in Bi₂Se₃ by over half."], "caution": "Some of these results are doubtful; see the notes after them.", "values": {"sites": {"Hf": {"Vzz_1e21_V_per_m2": -13.9, "asymmetry": 0.0, "isotope": "177Hf", "quadrupole_coupling_size_MHz": 1134, "highest_NQR_line_MHz": 243}, "Ti1": {"Vzz_1e21_V_per_m2": 0.12, "asymmetry": 0.0, "isotope": "49Ti", "quadrupole_coupling_size_MHz": 0.693, "highest_NQR_line_MHz": 0.148}, "Ti2": {"Vzz_1e21_V_per_m2": -1.02, "asymmetry": 0.0, "isotope": "49Ti", "quadrupole_coupling_size_MHz": 6.11, "highest_NQR_line_MHz": 1.31}, "Cu": {"Vzz_1e21_V_per_m2": -4.05, "asymmetry": 0.0, "Vzz_axis": "along c", "isotope": "63Cu", "quadrupole_coupling_size_MHz": 21.5, "highest_NQR_line_MHz": 10.8}}}, "structure": {"cell": {"a": 2.938, "c": 11.88}, "sites": [["Hf", "1a", 0, 0, 0], ["Ti", "2g", 0, 0, 0.356], ["Ti", "2h", 0.5, 0.5, 0.1932], ["Cu", "1d", 0.5, 0.5, 0.5]], "relaxed_in": "r²SCAN", "starting_structure": "a calculated one from the Alexandria database"}, "ground_state": {"method": "r²SCAN", "program": "dft", "energy_above_hull_meV_per_atom": 73, "magnetic_order": "none"}, "notes_on_the_results": {"notes": ["By Löwdin's projections, Cu's d orbitals hold 9.67 electrons, and dxy + dx²−y² − (dxz + dyz)/2 − dz² is −0.01, with z along the axis of Vzz. These counts move charge from anions to cations, so they compare only between sites with like neighbours, and to about 0.03 electron. A positive imbalance makes Vzz more positive, but uneven p orbitals, which aren't counted, often outweigh it.", "At Hf, Ti1 and Ti2, a coarser mesh of k-points may change the gradient by up to a quarter, or by 0.04 × 10²¹ V/m² where it is small."]}, "run_times": {"this_property": ["r²SCAN single point with electric field gradients (6 atoms, 3,920 k-points): 18 s on 16 vCPUs (AMD EPYC).", "r²SCAN single point with electric field gradients (6 atoms, 1,800 k-points): 26 s on 4 vCPUs (AMD EPYC).", "r²SCAN single point (6 atoms, 864 k-points): 21 s on 4 vCPUs (Intel Xeon).", "Together these used 7.9 vCPU-minutes."]}}